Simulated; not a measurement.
{"formula": "SrAg3Al2", "space_group": "Pnma", "property": "electric field gradients and quadrupole couplings", "method": {"name": "r²SCAN", "program": "dft", "known_error": "In our tests on 74 crystals, 83 quadrupole couplings of various elements lay typically 10% from the measured ones, and within 25% four times in five, though small ones can be far off."}, "notes": ["The gradients are for atoms at rest. Vzz is the tensor's principal value of largest size. A coupling is the size of eQVzz/h, for the isotope's tabulated quadrupole moment Q (Stone, IAEA, INDC(NDS)-0833, 2021). A site's number counts its element's sites in the structure's order."], "caution": "Some of these results are doubtful; see the notes after them.", "values": {"sites": {"Sr": {"Vzz_1e21_V_per_m2": 3.3, "asymmetry": 0.97, "isotope": "87Sr", "quadrupole_coupling_size_MHz": 24.3, "highest_NQR_line_MHz": 3.72}, "Ag1": {"Vzz_1e21_V_per_m2": 6.8, "asymmetry": 0.54}, "Ag2": {"Vzz_1e21_V_per_m2": 10.1, "asymmetry": 0.4}, "Ag3": {"Vzz_1e21_V_per_m2": 10.0, "asymmetry": 0.48}, "Al": {"Vzz_1e21_V_per_m2": -0.91, "asymmetry": 0.65, "Vzz_axis": "at 31° to its shortest bond (to Ag)", "isotope": "27Al", "quadrupole_coupling_size_MHz": 3.21, "highest_NQR_line_MHz": 0.902}}}, "structure": {"cell": {"a": 13.54, "b": 5.477, "c": 6.958}, "sites": [["Sr", "4c", 0.0921, 0.25, 0.159], ["Ag", "4c", 0.2778, 0.25, 0.8577], ["Ag", "4c", 0.2935, 0.25, 0.4533], ["Ag", "4c", 0.4839, 0.25, 0.9168], ["Al", "8d", 0.1449, 0.0004, 0.6529]], "relaxed_in": "r²SCAN", "starting_structure": "a guess, made by putting other elements into another crystal's structure, and relaxing or resizing it with learned potentials"}, "ground_state": {"method": "r²SCAN", "program": "dft", "energy_above_hull_meV_per_atom": 1, "magnetic_order": "none"}, "notes_on_the_results": {"notes": ["By Löwdin's projections, Al's p orbital along the axis of Vzz holds 0.97 electrons, and the two across it 0.87 each on average. These counts move charge from anions to cations, so they compare only between sites with like neighbours, and to about 0.03 electron. In our tests an imbalance of under 0.2 electron followed the gradient poorly.", "At Sr, Ag1, Ag2 and Ag3, a coarser mesh of k-points may change the gradient by up to a quarter, or by 0.04 × 10²¹ V/m² where it is small.", "Where the asymmetry is near 1, Vzz's sign and axis say little."]}, "run_times": {"this_property": ["r²SCAN single point with electric field gradients, 2 runs (24 atoms): 32 s (180 k-points) and 48 s (378 k-points) on 16 vCPUs (Intel Xeon).", "r²SCAN single point (24 atoms, 180 k-points): 53 s on 16 vCPUs (Intel Xeon).", "Together these used 35 vCPU-minutes."]}}